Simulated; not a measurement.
{"formula": "Sr7CaRh2O12", "space_group": "R32", "property": "band gap", "method": {"name": "HSE06, without phonons or spin–orbit coupling", "program": "dft", "known_error": "In our one test on a magnet of a 4d or 5d metal HSE06's gap was about 2 eV wider than the measured one, and in 44 magnetic insulators of 3d metals it missed by 0.7 eV on average."}, "notes": ["An atomic sphere holds only a third to three quarters of a 4d or 5d ion's spin.", "The remaining notes are on the crystal's structure and ground state.", "r²SCAN can choose the wrong magnetic order, or give one to a crystal that really has none."], "caution": "Some of these results are doubtful; see the notes after them.", "values": {"band_gap_eV": 1.48, "gap_type": "direct", "valence_top_at": "Γ", "conduction_bottom_at": "Γ", "least_direct_gap_eV": 1.48, "sizes_of_the_largest_moments_within_atomic_spheres_μB": {"Rh": 0.59}}, "structure": {"cell": {"a": 9.723, "c": 11.646}, "sites": [["Sr", "3a", 0, 0, 0], ["Sr", "9d", 0.3672, 0, 0], ["Sr", "9e", 0.635, 0, 0.5], ["Ca", "3b", 0, 0, 0.5], ["Rh", "6c", 0, 0, 0.2536], ["O", "18f", 0.0252, 0.1828, 0.1523], ["O", "18f", 0.025, 0.8445, 0.6436]], "relaxed_in": "r²SCAN", "starting_structure": "a guess, made by putting other elements into another crystal's structure, and relaxing or resizing it with learned potentials"}, "ground_state": {"method": "r²SCAN", "program": "dft", "energy_above_hull_meV_per_atom": 2, "band_gap_eV": 0.12, "magnetic_order": "ferromagnetic"}, "notes_on_the_results": {"notes": ["Both edges belong to the minority spin.", "HSE06 can hold up moments and open a false gap in a compound of a 4d or 5d metal that is really a metal, as many ruthenates and molybdates are.", "The remaining notes are on the crystal's structure and ground state.", "A distortion to a lower symmetry strains the crystal by up to 0.8% and shifts atoms by up to 0.04 Å, which is averaged out in the structure that is given.", "The ground state leaves out spin–orbit coupling, which is strong on Rh, and can change or remove the moments, and with them the order and any gap."]}, "run_times": {"this_property": ["HSE06 single point with band energies, 2 runs (22 atoms, 3×3×3 k-mesh, spin-polarised): 1.8 min (bands at 5 k-points) and 2.8 min (bands at 8 k-points) on 16 vCPUs (AMD EPYC)."]}}